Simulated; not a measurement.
{"property": "XPS core-level shifts at a defect", "host": "α-Al₂O₃", "formula": "Al2O3", "space_group": "R-3c", "defect": "Cl on a site of O next to Ge on a site of Al", "symbol": "Cl_O–Ge_Al(0)", "charge": 0, "series": ["Core-level shifts of Ge in α-Al₂O₃", "Core-level shifts of Cl in α-Al₂O₃", "Core-level shifts of the host's atoms around a guest on a site of O next to Ge on a site of Al in α-Al₂O₃"], "method": "Every value is calculated by DFT, and not measured, in the plane-wave PAW program VASP 6.6.1. The cell has 190 sites, on a lattice from r²SCAN in our DFT code, with one mean-value k-point, a cutoff of 410 eV, a finer grid for the density than usual and the PAW files Al_GW, Cl_GW, Ge_d_GW and O. The start is the lowest state of this charge in an earlier search of many sites, shapes and spins, in r²SCAN and HSE06. Its relaxation is in the meta-GGA r²SCAN, as a closed shell. That state's bonds, charges and core levels are used to choose at most three atoms, within 5.5 Å of the defect. On that structure, r²SCAN, the screened hybrid HSE06 and the GGA PBEsol give each one's binding energy as the difference of two total energies (ΔSCF), without and with a whole core hole. Its electron leaves the cell, the valence electrons relax, and the atoms and the other core electrons are held. The hole has no spin, and there is no spin–orbit coupling. Such an energy holds a constant of the PAW file, so only its shift is given, from a reference in the same supercell. Our own code aligns each cell with the perfect one by its far atoms' core levels, and takes out the potential of a charged defect's images, as Kumagai and Oba's point charges (Phys. Rev. B 89, 195205) in the crystal's calculated static permittivity. Bader charges are from critic2, with the smooth valence density summed in the whole density's basins, so they can differ from all-electron ones. The warm-ups start from neutral atoms' density, which in a charged cell draws a harmless warning from VASP's mixer (BRMIX).", "definitions": "A positive shift is to a higher binding energy. It's that between two peaks of one sample, with one Fermi level, in the limit of few defects. A defect that moves the Fermi level also moves all the peaks together, which isn't counted. A charged defect's own potential is counted, with no screening by free carriers or by a nearby defect of the other sign. The initial-state part is from the Kohn–Sham core level in the ground state, and the screening part is the rest, which is negative where the electrons screen the hole better than at the reference. The final state is the one that an SCF with a closed shell reached, and there are no satellites, widths or intensities. Few atoms lie beside a dilute defect, so a shift doesn't show that its peak could be seen. A small v is a vacancy.", "lab_check": "This method missed its lab check, whose mark was a mean miss of 25%. On 36 shifts of a host's atom with one or two known bonds changed, r²SCAN's mean miss was 0.63 eV, or 56% of the measured shifts' mean size (59% in HSE06 and 52% in PBEsol). Of the 34 that were measured at 0.3 eV or more, it gave 33 the right sign and 1 almost no shift, but it gave the smaller shift of Si–H in silicon the wrong sign. All are lines of O, C, Si, Ge or As, so no metal's line was checked, and none was measured at a lone defect in a bulk crystal. They are of the same bond at a surface, at an interface or in a film, where its strain, screening and charge differ. Our shift was too large in 13 of the 14 where our defect was charged (mostly O–H), and too small in 15 of the 22 where it was neutral. On 6 shifts between two forms of a guest, mostly in heavily doped or implanted samples, r²SCAN's mean miss was 2.55 eV (89%), with every sign right. Most of that miss is from two shifts in SiO₂ between forms of opposite charge, which it made about 2.5 times too large.", "known_error": "In our tests in r²SCAN, a cell about twice as large moved 35 shifts at 16 charged defects by a mean 0.02 eV (1.5% of their mean size) and at most 0.08, and 12 shifts at 6 neutral ones by a mean 0.04 eV (6%) and at most 0.15, at a deep defect in silicon. A cutoff of 600 eV with harder PAW files for the light elements moved 20 shifts by a mean 0.01 eV (0.7%). Like atoms' core levels in the perfect cells differ by up to 0.04 eV, and mostly by under 0.01, so a shift of under 0.1 eV means little. Searching 61 defects again, with three times the random moves, found a lower state at 7 of their 183 stable charges (4%).", "notes": ["In our tests on a few gas molecules, the frozen core of this PAW file for Al put two Al 2p shifts a mean 0.15 eV (12%) off all-electron ΔSCF's in PySCF."], "lines": [{"line": "Ge 2p", "atom": "Ge1", "which": "the defect's own Ge", "neighbours_in_r²SCAN": "5 O at 1.95 to 2.42 Å and 1 Cl at 2.46 Å", "Bader_charge_in_r²SCAN_e": 1.36, "against": "the line of Ge_Al(+1) in the same crystal", "shift_eV": {"r²SCAN": -2.36, "HSE06": -2.28, "PBEsol": -2.22}, "agreement_between_methods": "The three methods agree on the sign. They span 0.14 eV, or 6% of their mean size.", "parts_in_r²SCAN_eV": {"initial_state": -2.2, "screening": -0.16}, "alignment_and_images_included_in_r²SCAN_eV": -0.25, "reference_sites_in_r²SCAN": [{"neighbours": "6 O at 1.85 to 1.96 Å", "Bader_charge_e": 2.52}]}, {"line": "Cl 2p", "atom": "Cl2", "which": "the defect's own Cl", "neighbours_in_r²SCAN": "3 Al at 2.13 to 2.24 Å, 1 Ge at 2.46 Å and 5 O at 2.70 to 2.74 Å", "Bader_charge_in_r²SCAN_e": -0.88, "against": "the line of Cl_O(+1) in the same crystal", "shift_eV": {"r²SCAN": -1.03, "HSE06": -1.01, "PBEsol": -0.98}, "agreement_between_methods": "The three methods agree on the sign. They span 0.05 eV, or 5% of their mean size.", "parts_in_r²SCAN_eV": {"initial_state": -0.81, "screening": -0.22}, "alignment_and_images_included_in_r²SCAN_eV": -0.34, "reference_sites_in_r²SCAN": [{"neighbours": "4 Al at 2.13 to 2.26 Å and 8 O at 2.66 to 2.76 Å", "Bader_charge_e": -0.91}]}, {"line": "Al 2p", "atom": "Al5", "which": "the Al whose bonds the defect changes most, or one of several such, which is on or near a site of its own, 2.1 Å from the nearest part of the defect", "neighbours_in_r²SCAN": "5 O at 1.79 to 2.01 Å and 1 Cl at 2.13 Å", "Bader_charge_in_r²SCAN_e": 2.5, "against": "the line of Al in the perfect crystal", "shift_eV": {"r²SCAN": 0.01, "HSE06": 0.01, "PBEsol": -0.01}, "agreement_between_methods": "The three methods agree that it's within 0.1 eV of zero. They span 0.02 eV.", "parts_in_r²SCAN_eV": {"initial_state": 0.16, "screening": -0.15}, "alignment_and_images_included_in_r²SCAN_eV": 0.08, "reference_sites_in_r²SCAN": [{"neighbours": "6 O at 1.86 to 1.97 Å", "Bader_charge_e": 2.52}]}], "structure_in_r²SCAN": {"shape": "One Ge lies 0.49 Å from a 6-fold site of Al, with 5 O at 1.95 to 2.42 Å and 1 Cl at 2.46 Å. One Cl lies on a 4-fold site of O, with 3 Al at 2.13 to 2.24 Å, 1 Ge at 2.46 Å and 5 O at 2.70 to 2.74 Å. Those two atoms are 2.46 Å apart.", "largest_force_eV_per_Å": 0.01, "triplet_above_the_closed_shell_at_this_structure_and_k_point_eV": 2.8, "nearest_and_most_shifted_atoms": {"columns": "atom, x, y and z (Å from the defect's middle), Bader charge (e), and initial-state shift (eV; Al 2p, Cl 2p, Ge 2p and O 1s) from its own site in the perfect crystal, or for one of the defect's own atoms from its reference", "rows": ["Ge1 -0.418 0.746 0.886 +1.36 -2.20", "Cl2 0.419 -0.745 -0.885 -0.88 -0.81", "O3 -1.325 2.425 1.272 -1.59 -0.26", "O4 -1.465 -0.992 1.275 -1.60 -0.36", "Al5 -0.508 -2.362 -1.911 +2.50 +0.16", "O6 1.663 0.460 1.342 -1.61 -0.67", "Al7 2.323 -0.776 0.114 +2.51 -0.07", "Al8 -0.484 0.749 -2.282 +2.51 +0.07", "O9 0.323 1.993 -1.028 -1.62 -0.46", "O10 -1.922 0.625 -1.011 -1.62 -0.37", "O11 1.334 -2.036 1.307 -1.67 +0.05", "O12 -1.127 -0.880 -3.112 -1.67 +0.02", "O13 1.040 -2.184 -3.127 -1.68 +0.13", "O14 1.231 0.741 -3.090 -1.68 +0.04", "O15 2.771 -2.258 -0.881 -1.68 +0.11", "O16 0.515 -3.548 -0.938 -1.68 +0.11", "O17 -1.198 -3.452 -3.145 -1.68 +0.31", "O18 -1.109 4.744 1.230 -1.67 -0.30", "O19 -3.582 -2.048 1.235 -1.67 -0.30"]}, "references": {"Cl_O(+1)": "One Cl lies on a 4-fold site of O, with 4 Al at 2.13 to 2.26 Å and 8 O at 2.66 to 2.76 Å.", "Ge_Al(+1)": "One Ge lies on a 6-fold site of Al, with 6 O at 1.85 to 1.96 Å."}, "primitive_cell_Å": ["-4.7596 0.0000 0.0000", "2.3798 -4.1219 0.0000", "-2.3798 1.3740 4.3321"], "supercell_matrix": [[-2, -3, -1], [0, 2, -1], [3, 0, -1]], "nearest_image_Å": 12.7}, "run_times": ["r²SCAN relaxation in VASP, with core levels and a triplet's single point, 3 runs (190 atoms): 534 to 1,007 s each on 16 vCPUs (AMD EPYC).", "r²SCAN relaxation of the perfect cell in VASP, with core levels (190 atoms): 185 s on 16 vCPUs (Intel Xeon).", "r²SCAN single point in VASP, and its Bader charges in critic2, 4 runs (190 atoms): 328 to 516 s each on 16 vCPUs (AMD EPYC, Intel Xeon).", "r²SCAN single points without a core hole and with each, in VASP, from a semilocal warm-up, 5 runs (190 atoms): 386 to 852 s each on 16 vCPUs (AMD EPYC, Intel Xeon).", "HSE06 single point without a core hole, in VASP, from a semilocal warm-up, 4 runs (190 atoms): 898 to 1,284 s each on 16 vCPUs (AMD EPYC).", "HSE06 single point with a core hole, in VASP, from a semilocal warm-up, 7 runs (190 atoms): 964 to 1,644 s each on 16 vCPUs (AMD EPYC, Intel Xeon).", "PBEsol single points without a core hole and with each, in VASP, from a semilocal warm-up, 5 runs (190 atoms): 163 to 437 s each on 16 vCPUs (AMD EPYC).", "PBEsol single point without a core hole, in VASP, from a semilocal warm-up (190 atoms): 137 s on 16 vCPUs (AMD EPYC)."]}